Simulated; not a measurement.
{"formula": "BaNi2Ge2", "space_group": "Pnma", "property": "dilute substitutional solute", "of": {"solute": "B", "on_the_site_of": "Ge"}, "method": {"name": "r²SCAN supercell, relaxed in a fixed cell and corrected for its strain", "program": "dft", "known_error": "In pure non-magnetic metals, plain r²SCAN missed 22 measured heats of solution by 0.13 eV on average and up to 0.5, 32 changes of volume by 0.6 Å³ and up to 3.8, with transition metals' the worst, and 18 bindings with a vacancy by 0.07 eV and up to 0.2, and all three heats at saturation were 0.3 to 0.7 eV too high; no compound was checked."}, "notes": ["One atom of B took the place of one of Ge in a supercell of 60 atoms that repeats every 9.3 Å, and the atoms were relaxed in the fixed cell."], "values": {"replaces": "Ge", "heat_of_solution_from_its_element_eV": -0.11, "chemical_potential_of_the_replaced_atom_for_that_heat_from_its_element_eV": -0.98, "heat_of_solution_at_saturation_eV": 0.58, "change_of_volume_Å3_per_solute_atom": -7.1}, "structure": {"cell": {"a": 8.301, "b": 11.578, "c": 4.265}, "sites": [["Ba", "4c", 0.1407, 0.25, 0.2429], ["Ni", "8d", 0.1451, 0.5018, 0.8468], ["Ge", "8d", 0.0988, 0.5774, 0.3376]], "relaxed_in": "r²SCAN", "starting_structure": "a calculated one from the Open Quantum Materials Database"}, "ground_state": {"method": "r²SCAN", "program": "dft", "energy_above_hull_meV_per_atom": 0, "magnetic_order": "none"}, "notes_on_the_results": {"notes": ["Its heat of solution on Ge is −0.11 eV, counted from α-rhombohedral B (space group R-3m), so dissolving it gives off heat. That is for the growth of the host that favours the solute most, with a chemical potential, counted from the element at 0 K, of −0.98 eV for Ge, in equilibrium with elemental Ni and solid BaNiGe. At saturation the heat on Ge is 0.58 eV, with chemical potentials, counted from the elements at 0 K, of −0.47 eV for B and −0.76 eV for Ge, in equilibrium with solid BaB₆ from the Materials Project, solid BaGe from the Materials Project and solid BaNi₁₂B₆ from the Materials Project. The higher the heat at saturation, the less dissolves there. The other elements' sites weren't calculated, and may be cheaper.", "Relaxing moves the nearest atoms: 4 Ni by 0.10 to 0.25 Å inwards. The B ends 0.61 Å off the site, and as nearest neighbours has 4 Ni at 1.97 to 2.03 Å. By the cell's stress and the host's bulk modulus, each atom of B would shrink the crystal by 7.1 Å³, or 35% of a mean atom's volume. This state has no moments, and no run started with one on the solute.", "No site between the atoms was calculated, and B usually prefers one in a metal. The cell was relaxed again after the B had been pushed 0.3 Å off its place, so that no symmetry could hold it. That gained no more than 0.02 eV. A lower form may still have been missed. Zero-point motion and the entropy of vibrations are left out."]}, "run_times": {"this_property": ["Choice of a supercell: 3 s on 16 vCPUs (AMD EPYC).", "r²SCAN single point, 5 runs: from 1.8 min (20 atoms, 360 k-points) to 5.8 min (60 atoms, 120 k-points) on 16 vCPUs (AMD EPYC), summing to 13 min.", "r²SCAN relaxation in a fixed cell, 3 runs (60 atoms, 16 k-points): from 71 s (5 steps) to 1.7 min (7 steps) on 16 vCPUs (AMD EPYC), summing to 4.5 min.", "Together these used 4.8 vCPU-hours.", "Its runs, timed or not, include those on the perfect crystal, but not any shared ones behind its elements' energies and its competing phases."]}}